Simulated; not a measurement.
{"formula": "RbKHg2BiSb", "space_group": "P3m1", "property": "band gap", "method": {"name": "HSE06, without phonons or spin–orbit coupling, but for the values that name the coupling", "program": "dft", "known_error": "In our tests HSE06 closed several narrow gaps, of up to 0.3 eV, and an optical one of 0.75 eV. A zero can also be false where the real crystal has a lower symmetry."}, "caution": "The crystal's structure or ground state is in some doubt; see the notes after the results.", "structure": {"cell": {"a": 4.896, "c": 10.301}, "sites": [["Rb", "1a", 0, 0, 0], ["K", "1a", 0, 0, 0.4917], ["Hg", "1b", "1/3", "2/3", 0.2594], ["Hg", "1c", "2/3", "1/3", 0.7109], ["Bi", "1b", "1/3", "2/3", 0.7473], ["Sb", "1c", "2/3", "1/3", 0.255]], "relaxed_in": "r²SCAN+rVV10", "starting_structure": "a calculated one from the Open Quantum Materials Database"}, "values": {"band_gap_eV": 0.0, "band_gap_with_spin_orbit_eV": 0.0}, "ground_state": {"method": "r²SCAN+rVV10", "program": "dft", "energy_above_hull_meV_per_atom": 4, "band_gap_eV": 0.0, "band_gap_with_spin_orbit_eV": 0.0, "magnetic_order": "none"}, "notes_on_the_results": {"notes": ["The bands touch, cross or nearly do, so any gap is under 0.05 eV.", "The band edges aren't followed once the gap has closed, so how far the bands overlap or have crossed is unknown.", "When HSE06 is made self-consistent with spin–orbit coupling, any gap is still under 0.05 eV.", "The remaining notes are on the crystal's structure and ground state.", "The ground state's bands, in r²SCAN+rVV10, touch or overlap only slightly, and that functional can close a real gap."]}, "run_times": {"this_property": ["HSE06 single point with band energies (6 atoms, 72 k-points, bands at 5 k-points): 32 s on 16 vCPUs (Intel Xeon).", "HSE06+SOC single point with band energies (6 atoms, 72 k-points, bands at 1 k-point): 2.7 min on 16 vCPUs (Intel Xeon).", "Together these used 52 vCPU-minutes."]}}